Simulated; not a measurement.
{"formula": "Bi3Mn2O7", "space_group": "P2_1", "property": "electric field gradients and quadrupole couplings", "method": {"name": "r²SCAN+U (U = 1.7 eV on Mn)", "program": "dft", "known_error": "In our tests on 74 crystals, none a known magnet or with a U, 83 quadrupole couplings lay typically 10% from the measured ones, but small ones can be far off, and in four salts with nearly degenerate d orbitals Fe's Mössbauer splittings were mostly 1.6 to 3 times too large."}, "notes": ["The gradients are for atoms at rest. Vzz is the tensor's principal value of largest size. A coupling is the size of eQVzz/h, for the isotope's tabulated quadrupole moment Q (Stone, IAEA, INDC(NDS)-0833, 2021, and for Bi arXiv:2503.19488). A site's number counts its element's sites in the structure's order. The gradients are calculated with harder PAW data than usual, which can change the gradients at elements other than Bi by about a tenth.", "Spin–orbit coupling is left out, which can move the gradients at and beside Bi. In our tests it moved some heavy elements' by next to nothing, and Bi's in Bi₂Se₃ by over half.", "The gradients are those of the magnetic state, whose order, uneven filling of the orbitals or slight distortion can give a site a gradient or an asymmetry that the structure's symmetry forbids. Where it makes a site's atoms differ, the largest is given. An NQR line leaves out the hyperfine field of that order, which would split it.", "The remaining notes are on the crystal's structure and ground state.", "In our tests on oxides, the gap in r²SCAN with a U missed measured ones by 0.5 eV on average, and was about as often too wide as too narrow.", "r²SCAN+U can choose the wrong magnetic order, or give one to a crystal that really has none."], "caution": "Some of these results are doubtful; see the notes after them.", "values": {"sites": {"Bi1": {"Vzz_1e21_V_per_m2": -31.5, "asymmetry": 0.22, "Vzz_axis": "at 33° to its shortest bond (to O)", "isotope": "209Bi", "quadrupole_coupling_size_MHz": 322, "highest_NQR_line_MHz": 53.4}, "Bi2": {"Vzz_1e21_V_per_m2": -61.8, "asymmetry": 0.62, "Vzz_axis": "at 37° to its shortest bond (to O)", "isotope": "209Bi", "quadrupole_coupling_size_MHz": 631, "highest_NQR_line_MHz": 102}, "Bi3": {"Vzz_1e21_V_per_m2": -41.9, "asymmetry": 0.11, "Vzz_axis": "at 28° to its shortest bond (to O)", "isotope": "209Bi", "quadrupole_coupling_size_MHz": 427, "highest_NQR_line_MHz": 71.2}, "Mn1": {"Vzz_1e21_V_per_m2": -2.18, "asymmetry": 0.58, "isotope": "55Mn", "quadrupole_coupling_size_MHz": 17.4, "highest_NQR_line_MHz": 4.93}, "Mn2": {"Vzz_1e21_V_per_m2": -3.86, "asymmetry": 0.27, "isotope": "55Mn", "quadrupole_coupling_size_MHz": 30.8, "highest_NQR_line_MHz": 9.1}, "O1": {"Vzz_1e21_V_per_m2": -6.1, "asymmetry": 0.86, "isotope": "17O", "quadrupole_coupling_size_MHz": 3.77, "highest_NQR_line_MHz": 1.02}, "O2": {"Vzz_1e21_V_per_m2": -4.18, "asymmetry": 0.96, "isotope": "17O", "quadrupole_coupling_size_MHz": 2.59, "highest_NQR_line_MHz": 0.689}, "O3": {"Vzz_1e21_V_per_m2": -5.72, "asymmetry": 0.92, "isotope": "17O", "quadrupole_coupling_size_MHz": 3.54, "highest_NQR_line_MHz": 0.949}, "O4": {"Vzz_1e21_V_per_m2": 5.89, "asymmetry": 0.69, "isotope": "17O", "quadrupole_coupling_size_MHz": 3.65, "highest_NQR_line_MHz": 1.01}, "O5": {"Vzz_1e21_V_per_m2": 2.41, "asymmetry": 0.55, "isotope": "17O", "quadrupole_coupling_size_MHz": 1.49, "highest_NQR_line_MHz": 0.425}, "O6": {"Vzz_1e21_V_per_m2": 2.96, "asymmetry": 0.4, "isotope": "17O", "quadrupole_coupling_size_MHz": 1.83, "highest_NQR_line_MHz": 0.534}, "O7": {"Vzz_1e21_V_per_m2": -2.7, "asymmetry": 0.65, "isotope": "17O", "quadrupole_coupling_size_MHz": 1.67, "highest_NQR_line_MHz": 0.469}}}, "structure": {"cell": {"a": 5.644, "b": 6.008, "c": 10.722, "beta": 105.64}, "sites": [["Bi", "2a", 0.0195, 0, 0.1479], ["Bi", "2a", 0.257, 0.111, 0.5364], ["Bi", "2a", 0.489, 0.0702, 0.8819], ["Mn", "2a", 0.1554, 0.4833, 0.3038], ["Mn", "2a", 0.3827, 0.5507, 0.7002], ["O", "2a", -0.1333, 0.1705, 0.9652], ["O", "2a", 0.0755, 0.7445, 0.6996], ["O", "2a", 0.0727, 0.2099, 0.6771], ["O", "2a", 0.3082, 0.4515, 0.5065], ["O", "2a", 0.3414, 0.2795, 0.2288], ["O", "2a", 0.3886, 0.4342, 0.8904], ["O", "2a", 0.4181, 0.6977, 0.2972]], "relaxed_in": "r²SCAN+U (U = 1.7 eV on Mn)", "starting_structure": "a calculated one from the Materials Project"}, "ground_state": {"method": "r²SCAN+U", "program": "dft", "energy_above_hull_meV_per_atom": 59, "magnetic_order": "antiferromagnetic"}, "notes_on_the_results": {"notes": ["By Löwdin's projections, Bi1's p orbital along the axis of Vzz holds 0.60 electrons, and the two across it 0.54 each on average; Bi2's p orbital along the axis of Vzz holds 0.70 electrons, and the two across it 0.54 each on average; Bi3's p orbital along the axis of Vzz holds 0.66 electrons, and the two across it 0.54 each on average. These counts move charge from anions to cations, so they compare only between sites with like neighbours, and to about 0.03 electron. In our tests an imbalance of under 0.2 electron followed the gradient poorly.", "Where the asymmetry is near 1, Vzz's sign and axis say little.", "The remaining notes are on the crystal's structure and ground state.", "The crystal's relaxation moved far from the starting structure.", "In rougher runs, whose k-points may differ, another magnetic order lies only 1.8 meV per Mn below the one that is given, and has a gap in r²SCAN+U that is about 0.4 eV wider.", "The electrons with a U may settle in several states, and this is the lowest that a search found in this cell."]}, "run_times": {"this_property": ["r²SCAN+U single point with electric field gradients (24 atoms, 108 k-points, spin-polarised, 800 eV cutoff): 2.5 min on 16 vCPUs (AMD EPYC).", "r²SCAN+U single point (24 atoms, 108 k-points, spin-polarised): 2.4 min on 16 vCPUs (AMD EPYC).", "Together these used 79 vCPU-minutes."]}}